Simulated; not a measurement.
{"material": "amorphous Mg₀.₆Al₀.₄O₁.₂ on Si", "family": "amorphous insulators on silicon, germanium and other cubic channels", "design": {"channel": "Si", "host": "Mg", "guest": "Al", "share": 0.4, "nitrogen": 0}, "what": "one periodic stack of amorphous Mg₀.₆Al₀.₄O₁.₂ and Si(001), with two interfaces", "formula": "Al26Mg39O94Si88", "method": "A stack is periodic, with two abrupt interfaces on Si(001), and has no native oxide, interlayer, hydrogen or fixed charge. The insulator has just enough extra anions to take the electrons of the faces' cut bonds. The insulator was melted and quenched between the faces by the learned potential PET-MAD, with every mass set to 25 u, under restraints that keep the channel whole, its back bonds free of anions, the anions apart and the film unpolarised. Then r²SCAN relaxed it for up to about eight steps at one k-point, with the channel's inner planes held, and lined up the two sides by the potentials at their atoms. The insulator's edges are medians over 6 cells of the glass alone, which PET-MAD quenched and r²SCAN relaxed. They are from PBE0 with 1/ε∞ of exact exchange, in one snapshot of PET-MAD's zero-point and 300 K vibrations. The channel's edges are HSE06's at r²SCAN's lattice, with the valence edge raised as spin–orbit coupling raises r²SCAN's. The code is our DFT code, but for the channel's lattice and spin–orbit shift and the glass's ε∞, which are VASP's.", "check_against_measurements": {"summary": "This method failed its check, against internal photoemission from one group on 12 channels and photoemission from seven groups on silicon. Between channels, a change in the insulator's conduction edge over the channel's valence edge was 0.68 eV off (root mean square), where 0.5 was allowed and predicting no change gives 0.70. A change of insulator was 0.69 eV off for electrons, against 0.64, and 0.87 for holes, against 0.92. Without silica, both were about twice as far off as predicting no change. Against internal photoemission, the conduction edges of insulators other than silica lay 0.5 eV too low on silicon, on average, and 0.5 eV too high on germanium. Barriers for holes were 0.7 eV too high on average, and Al₂O₃'s and HfO₂'s on silicon 0.9 to 2.3 eV too high. Nine of the alloy channels weren't compared, SiGe among them. The channel's gap, which the barrier for electrons subtracts, is unchecked, as are the density, the permittivity and the bonds.", "properties": {}}, "caveats": ["The potential feels no long-range field, and it sets where the ions near the interface end up, and so the interface's dipole. Melting eight pairs again in r²SCAN moved their mean barriers by up to 0.7 eV, and the standard errors leave that out.", "A stack has a gap if r²SCAN gives it over 0.3 eV at its one k-point. The others are averaged in, and the mean is unsound if they are the majority.", "By our own rule, a cell is partly crystallised if its cations' strongest Bragg peak is over half a perfect crystal's. Glassy ones have 0.15 to 0.4 of it, and some lie between.", "The hybrid's gaps of these glasses can miss those of real films by about 2 eV either way. Silica's is 9.9 eV against a measured 8.9 (Afanas'ev and Stesmans, 2000)."], "against_photoemission": "This very pair wasn't compared. In the check's MgO on Si, the insulator's conduction edge over the channel's valence edge is 0.80 eV below one group's measured value, and the barrier for holes is 0.31 eV above what follows from that group's gap of the insulator. This design may miss by another amount.", "this_stack": {"electron_barrier_ev": 1.645, "hole_barrier_ev": 3.638, "r2scan_gap_at_one_k_point_ev": 1.056}, "mean_of_all_stacks": {"electron_barrier_ev": 1.496, "hole_barrier_ev": 3.786, "percent_with_a_gap": 90.0}, "partly_crystallised": false, "strongest_bragg_peak_of_the_cations": 0.227, "mean_atom_of_the_channel_faces": {"bonds_to_insulator_anions": 2.0, "bonds_to_insulator_cations": 0.0, "bonds_along_the_face": 0.0, "share_with_under_four_bonds": 0.0}, "largest_force_left_ev_angstrom": 0.036, "quench_ps": 13.8, "structure_from_learned_potential": {"lattice_angstrom": [[10.88, 0.0, 0.0], [0.0, 10.88, 0.0], [0.0, 0.0, 32.39]], "sites_fractional": [["Si", 0.9688, 0.9769, 0.4242], ["Si", 0.2746, 0.2657, 0.414], ["Si", 0.0352, 0.5216, 0.422], ["Si", 0.2466, 0.7257, 0.4204], ["Si", 0.538, 0.0177, 0.4229], ["Si", 0.7354, 0.2346, 0.4218], ["Si", 0.4866, 0.4696, 0.4187], ["Si", 0.7555, 0.769, 0.4277], ["Si", 0.1304, 0.3796, 0.3755], ["Si", 0.3835, 0.1142, 0.3797], ["Si", 0.1261, 0.8747, 0.3837], ["Si", 0.3826, 0.6199, 0.3773], ["Si", 0.631, 0.3706, 0.3775], ["Si", 0.8744, 0.1227, 0.3794], ["Si", 0.6329, 0.8748, 0.3785], ["Si", 0.8737, 0.6253, 0.3854], ["Si", 0.0001, 0.2495, 0.337], ["Si", 0.2487, 0.9971, 0.3383], ["Si", 0.9986, 0.7496, 0.3395], ["Si", 0.2538, 0.5032, 0.3341], ["Si", 0.501, 0.2472, 0.3362], ["Si", 0.7521, 0.0012, 0.3355], ["Si", 0.5032, 0.752, 0.3368], ["Si", 0.754, 0.5032, 0.3382], ["Si", 0.125, 0.125, 0.2939], ["Si", 0.375, 0.375, 0.2939], ["Si", 0.125, 0.625, 0.2939], ["Si", 0.375, 0.875, 0.2939], ["Si", 0.625, 0.125, 0.2939], ["Si", 0.875, 0.375, 0.2939], ["Si", 0.625, 0.625, 0.2939], ["Si", 0.875, 0.875, 0.2939], ["Si", 0.0, 0.0, 0.2519], ["Si", 0.25, 0.25, 0.2519], ["Si", 0.0, 0.5, 0.2519], ["Si", 0.25, 0.75, 0.2519], ["Si", 0.5, 0.0, 0.2519], ["Si", 0.75, 0.25, 0.2519], ["Si", 0.5, 0.5, 0.2519], ["Si", 0.75, 0.75, 0.2519], ["Si", 0.125, 0.375, 0.2099], ["Si", 0.375, 0.125, 0.2099], ["Si", 0.125, 0.875, 0.2099], ["Si", 0.375, 0.625, 0.2099], ["Si", 0.625, 0.375, 0.2099], ["Si", 0.875, 0.125, 0.2099], ["Si", 0.625, 0.875, 0.2099], ["Si", 0.875, 0.625, 0.2099], ["Si", 0.0, 0.25, 0.1679], ["Si", 0.25, 0.0, 0.1679], ["Si", 0.0, 0.75, 0.1679], ["Si", 0.25, 0.5, 0.1679], ["Si", 0.5, 0.25, 0.1679], ["Si", 0.75, 0.0, 0.1679], ["Si", 0.5, 0.75, 0.1679], ["Si", 0.75, 0.5, 0.1679], ["Si", 0.125, 0.125, 0.126], ["Si", 0.375, 0.375, 0.126], ["Si", 0.125, 0.625, 0.126], ["Si", 0.375, 0.875, 0.126], ["Si", 0.625, 0.125, 0.126], ["Si", 0.875, 0.375, 0.126], ["Si", 0.625, 0.625, 0.126], ["Si", 0.875, 0.875, 0.126], ["Si", 0.9986, 0.001, 0.0835], ["Si", 0.2527, 0.2518, 0.0834], ["Si", 0.9936, 0.5022, 0.0846], ["Si", 0.2524, 0.7536, 0.0831], ["Si", 0.4935, 0.0054, 0.0828], ["Si", 0.7508, 0.2546, 0.0834], ["Si", 0.4947, 0.5008, 0.0844], ["Si", 0.7544, 0.7495, 0.0846], ["Si", 0.1238, 0.381, 0.0454], ["Si", 0.3746, 0.1362, 0.0366], ["Si", 0.1323, 0.886, 0.0407], ["Si", 0.374, 0.6243, 0.0408], ["Si", 0.6209, 0.3814, 0.0422], ["Si", 0.879, 0.1312, 0.0413], ["Si", 0.6303, 0.8794, 0.046], ["Si", 0.8726, 0.6242, 0.0398], ["Si", 0.0205, 0.2467, 0.0015], ["Si", 0.224, 0.0373, 0.9946], ["Si", 0.0246, 0.737, 0.004], ["Si", 0.2219, 0.5188, 0.0009], ["Si", 0.5251, 0.2461, 0.9956], ["Si", 0.7299, 0.0239, 0.0033], ["Si", 0.5212, 0.7423, 0.0056], ["Si", 0.7124, 0.5279, 0.9988], ["Mg", 0.7435, 0.6602, 0.9154], ["O", 0.7067, 0.3789, 0.7036], ["O", 0.2064, 0.2782, 0.7346], ["Mg", 0.1688, 0.3779, 0.4887], ["Mg", 0.1581, 0.1151, 0.7174], ["Al", 0.5881, 0.0232, 0.5174], ["O", 0.3171, 0.1909, 0.586], ["O", 0.1349, 0.5459, 0.8948], ["O", 0.7866, 0.898, 0.6147], ["O", 0.2459, 0.8967, 0.5968], ["O", 0.5265, 0.9584, 0.4694], ["O", 0.8041, 0.1536, 0.6382], ["Mg", 0.8715, 0.8769, 0.7655], ["Mg", 0.7672, 0.5579, 0.6457], ["O", 0.2566, 0.2932, 0.8893], ["Mg", 0.9864, 0.5037, 0.856], ["Al", 0.2893, 0.6507, 0.7091], ["O", 0.8116, 0.807, 0.8889], ["O", 0.0156, 0.4514, 0.4658], ["O", 0.9219, 0.3752, 0.6585], ["O", 0.1981, 0.7215, 0.5434], ["Mg", 0.5313, 0.4682, 0.6847], ["Mg", 0.6218, 0.8702, 0.5925], ["O", 0.1202, 0.1458, 0.9791], ["Mg", 0.4403, 0.514, 0.7833], ["Mg", 0.9279, 0.3223, 0.4929], ["O", 0.1483, 0.3932, 0.6163], ["O", 0.0631, 0.7822, 0.8846], ["O", 0.3008, 0.8033, 0.73], ["Mg", 0.5048, 0.1192, 0.7738], ["O", 0.6211, 0.1254, 0.9889], ["O", 0.2637, 0.995, 0.9472], ["O", 0.2894, 0.4956, 0.5005], ["O", 0.9195, 0.6494, 0.628], ["O", 0.3557, 0.7716, 0.8971], ["Al", 0.2873, 0.6553, 0.5066], ["Al", 0.5463, 0.7286, 0.6671], ["O", 0.8983, 0.5556, 0.723], ["O", 0.6153, 0.5927, 0.8804], ["O", 0.6302, 0.4584, 0.629], ["O", 0.547, 0.7858, 0.8396], ["O", 0.1599, 0.0616, 0.8536], ["Mg", 0.3526, 0.0248, 0.5567], ["Al", 0.26, 0.4497, 0.9087], ["Mg", 0.6837, 0.67, 0.8244], ["O", 0.4468, 0.8303, 0.9753], ["Mg", 0.6406, 0.3787, 0.7604], ["Al", 0.62, 0.2011, 0.8419], ["Al", 0.4504, 0.4895, 0.5099], ["O", 0.3461, 0.566, 0.6072], ["O", 0.7657, 0.9821, 0.9571], ["Mg", 0.9013, 0.9192, 0.9251], ["O", 0.7179, 0.1842, 0.8854], ["Mg", 0.1303, 0.1168, 0.4938], ["O", 0.7461, 0.0148, 0.5337], ["O", 0.9145, 0.1594, 0.8229], ["O", 0.3085, 0.4267, 0.8172], ["O", 0.5372, 0.2072, 0.6182], ["O", 0.004, 0.8712, 0.6518], ["Al", 0.4687, 0.2486, 0.571], ["Mg", 0.2271, 0.7825, 0.8541], ["O", 0.9139, 0.5799, 0.919], ["O", 0.1415, 0.7126, 0.8056], ["Al", 0.2596, 0.0496, 0.8114], ["O", 0.5117, 0.9045, 0.547], ["Mg", 0.6762, 0.284, 0.6441], ["O", 0.6764, 0.6518, 0.6841], ["O", 0.9067, 0.3577, 0.8836], ["O", 0.2753, 0.5584, 0.7519], ["Mg", 0.1365, 0.9945, 0.6363], ["Al", 0.9282, 0.778, 0.8529], ["O", 0.5119, 0.2982, 0.9502], ["Mg", 0.9898, 0.627, 0.7752], ["O", 0.533, 0.7296, 0.6129], ["O", 0.92, 0.303, 0.7483], ["Mg", 0.011, 0.7123, 0.6846], ["O", 0.9913, 0.0329, 0.4705], ["O", 0.8796, 0.6453, 0.8262], ["O", 0.2109, 0.2285, 0.4572], ["O", 0.6657, 0.2293, 0.7897], ["O", 0.4913, 0.3997, 0.5518], ["O", 0.1366, 0.6295, 0.4354], ["O", 0.7162, 0.7876, 0.7641], ["O", 0.9469, 0.9065, 0.8198], ["Mg", 0.0836, 0.345, 0.7683], ["O", 0.3574, 0.1746, 0.8092], ["Mg", 0.5148, 0.5408, 0.5921], ["Al", 0.8834, 0.4253, 0.9322], ["Al", 0.9553, 0.2129, 0.6473], ["O", 0.1216, 0.6292, 0.9817], ["O", 0.868, 0.869, 0.4425], ["Al", 0.3589, 0.3014, 0.7214], ["O", 0.3786, 0.3671, 0.4274], ["O", 0.4752, 0.3948, 0.741], ["O", 0.3685, 0.6508, 0.8216], ["O", 0.3426, 0.9171, 0.8273], ["O", 0.6269, 0.6492, 0.9827], ["Al", 0.0055, 0.039, 0.8425], ["Mg", 0.1466, 0.251, 0.5796], ["O", 0.1672, 0.0169, 0.7688], ["O", 0.6318, 0.1306, 0.434], ["O", 0.561, 0.8802, 0.6857], ["O", 0.0717, 0.4849, 0.8033], ["Mg", 0.3796, 0.18, 0.6479], ["O", 0.4948, 0.9817, 0.9051], ["Mg", 0.6315, 0.0811, 0.926], ["O", 0.6294, 0.5469, 0.782], ["O", 0.7782, 0.0033, 0.7319], ["Al", 0.8671, 0.3997, 0.7104], ["O", 0.5141, 0.3113, 0.8581], ["O", 0.3235, 0.7509, 0.4638], ["Mg", 0.8782, 0.9245, 0.5049], ["O", 0.5321, 0.5067, 0.4644], ["O", 0.0698, 0.2679, 0.5244], ["Mg", 0.5463, 0.4247, 0.9056], ["O", 0.4345, 0.6273, 0.6873], ["O", 0.2051, 0.9901, 0.5234], ["Mg", 0.8632, 0.0002, 0.6746], ["Al", 0.3866, 0.8912, 0.931], ["Al", 0.2227, 0.5632, 0.8037], ["O", 0.266, 0.0508, 0.6726], ["O", 0.362, 0.3664, 0.669], ["Mg", 0.1502, 0.8403, 0.7618], ["Al", 0.1474, 0.8704, 0.5531], ["Al", 0.8727, 0.2035, 0.8742], ["O", 0.3974, 0.5223, 0.8971], ["O", 0.9835, 0.7903, 0.9594], ["Al", 0.6411, 0.9033, 0.7341], ["O", 0.7373, 0.4641, 0.9534], ["Mg", 0.3486, 0.7356, 0.5879], ["O", 0.5719, 0.0545, 0.8302], ["O", 0.9573, 0.3272, 0.9658], ["O", 0.4945, 0.1426, 0.5317], ["Mg", 0.8416, 0.0576, 0.5864], ["O", 0.4366, 0.1573, 0.7169], ["O", 0.9802, 0.8669, 0.5601], ["Al", 0.2689, 0.4729, 0.6405], ["O", 0.7886, 0.2863, 0.4639], ["O", 0.6832, 0.7467, 0.4701], ["O", 0.9619, 0.0779, 0.8963], ["Al", 0.356, 0.2998, 0.8442], ["O", 0.4442, 0.6489, 0.5292], ["Al", 0.4572, 0.6575, 0.8707], ["Mg", 0.1735, 0.1385, 0.9089], ["Al", 0.9218, 0.8089, 0.6094], ["Mg", 0.0305, 0.505, 0.6355], ["Mg", 0.5163, 0.7827, 0.4922], ["Mg", 0.3949, 0.9662, 0.7073], ["Mg", 0.42, 0.801, 0.7862], ["Al", 0.0544, 0.6647, 0.9235], ["O", 0.0244, 0.135, 0.6043], ["Mg", 0.7307, 0.6271, 0.7387], ["O", 0.1696, 0.594, 0.6722], ["O", 0.997, 0.7807, 0.7391], ["O", 0.004, 0.115, 0.687], ["O", 0.5038, 0.9434, 0.7589], ["Al", 0.4961, 0.9335, 0.8523], ["O", 0.2585, 0.4356, 0.9627], ["Mg", 0.8246, 0.1652, 0.7685]]}, "structure_after_r2scan": {"lattice_angstrom": [[10.88, 0.0, 0.0], [0.0, 10.88, 0.0], [0.0, 0.0, 32.39]], "sites_fractional": [["Si", 0.968, 0.975, 0.4226], ["Si", 0.2734, 0.263, 0.4128], ["Si", 0.0342, 0.5174, 0.4205], ["Si", 0.2452, 0.7222, 0.4198], ["Si", 0.5355, 0.0157, 0.4208], ["Si", 0.7335, 0.2316, 0.4195], ["Si", 0.4859, 0.4664, 0.4169], ["Si", 0.755, 0.7666, 0.4255], ["Si", 0.1295, 0.3768, 0.3748], ["Si", 0.3812, 0.112, 0.3787], ["Si", 0.1269, 0.8733, 0.3836], ["Si", 0.382, 0.6186, 0.377], ["Si", 0.631, 0.3697, 0.3761], ["Si", 0.8743, 0.1206, 0.3785], ["Si", 0.6314, 0.8728, 0.3774], ["Si", 0.873, 0.6221, 0.3848], ["Si", 0.9992, 0.2484, 0.3363], ["Si", 0.2473, 0.9957, 0.3374], ["Si", 0.9983, 0.7485, 0.3392], ["Si", 0.2529, 0.5019, 0.3338], ["Si", 0.4998, 0.2461, 0.3357], ["Si", 0.7511, 0.9999, 0.3349], ["Si", 0.5017, 0.7505, 0.3361], ["Si", 0.7536, 0.5024, 0.3372], ["Si", 0.125, 0.125, 0.2939], ["Si", 0.375, 0.375, 0.2939], ["Si", 0.125, 0.625, 0.2939], ["Si", 0.375, 0.875, 0.2939], ["Si", 0.625, 0.125, 0.2939], ["Si", 0.875, 0.375, 0.2939], ["Si", 0.625, 0.625, 0.2939], ["Si", 0.875, 0.875, 0.2939], ["Si", 0.0, 0.0, 0.2519], ["Si", 0.25, 0.25, 0.2519], ["Si", 0.0, 0.5, 0.2519], ["Si", 0.25, 0.75, 0.2519], ["Si", 0.5, 0.0, 0.2519], ["Si", 0.75, 0.25, 0.2519], ["Si", 0.5, 0.5, 0.2519], ["Si", 0.75, 0.75, 0.2519], ["Si", 0.125, 0.375, 0.2099], ["Si", 0.375, 0.125, 0.2099], ["Si", 0.125, 0.875, 0.2099], ["Si", 0.375, 0.625, 0.2099], ["Si", 0.625, 0.375, 0.2099], ["Si", 0.875, 0.125, 0.2099], ["Si", 0.625, 0.875, 0.2099], ["Si", 0.875, 0.625, 0.2099], ["Si", 0.0, 0.25, 0.1679], ["Si", 0.25, 0.0, 0.1679], ["Si", 0.0, 0.75, 0.1679], ["Si", 0.25, 0.5, 0.1679], ["Si", 0.5, 0.25, 0.1679], ["Si", 0.75, 0.0, 0.1679], ["Si", 0.5, 0.75, 0.1679], ["Si", 0.75, 0.5, 0.1679], ["Si", 0.125, 0.125, 0.126], ["Si", 0.375, 0.375, 0.126], ["Si", 0.125, 0.625, 0.126], ["Si", 0.375, 0.875, 0.126], ["Si", 0.625, 0.125, 0.126], ["Si", 0.875, 0.375, 0.126], ["Si", 0.625, 0.625, 0.126], ["Si", 0.875, 0.875, 0.126], ["Si", 0.9975, 0.0016, 0.0833], ["Si", 0.2503, 0.2525, 0.0834], ["Si", 0.9927, 0.5022, 0.0844], ["Si", 0.2512, 0.7539, 0.0828], ["Si", 0.4927, 0.0053, 0.0825], ["Si", 0.7493, 0.2548, 0.0829], ["Si", 0.4927, 0.502, 0.0842], ["Si", 0.7532, 0.7495, 0.0845], ["Si", 0.1207, 0.3798, 0.0446], ["Si", 0.369, 0.1349, 0.0362], ["Si", 0.1281, 0.8839, 0.04], ["Si", 0.3705, 0.6237, 0.04], ["Si", 0.6166, 0.3812, 0.0417], ["Si", 0.8757, 0.1292, 0.0406], ["Si", 0.6279, 0.8773, 0.0456], ["Si", 0.8698, 0.6231, 0.0391], ["Si", 0.0166, 0.2454, 0.0006], ["Si", 0.2183, 0.0351, 0.994], ["Si", 0.0197, 0.7362, 0.0026], ["Si", 0.218, 0.5177, 0.9999], ["Si", 0.5193, 0.2444, 0.9954], ["Si", 0.7246, 0.0224, 0.0027], ["Si", 0.5183, 0.7413, 0.0049], ["Si", 0.7091, 0.5266, 0.9984], ["Mg", 0.7346, 0.6559, 0.9144], ["O", 0.6954, 0.3806, 0.7019], ["O", 0.192, 0.2731, 0.7335], ["Mg", 0.1671, 0.3743, 0.4882], ["Mg", 0.1469, 0.1098, 0.716], ["Al", 0.5833, 0.0208, 0.5158], ["O", 0.3076, 0.1848, 0.5845], ["O", 0.1284, 0.5433, 0.8933], ["O", 0.7748, 0.8893, 0.6095], ["O", 0.234, 0.8904, 0.5969], ["O", 0.5228, 0.9569, 0.4673], ["O", 0.792, 0.1464, 0.6368], ["Mg", 0.8577, 0.8721, 0.7654], ["Mg", 0.7554, 0.5534, 0.6444], ["O", 0.2477, 0.2893, 0.8882], ["Mg", 0.9773, 0.5025, 0.8552], ["Al", 0.2801, 0.6454, 0.7076], ["O", 0.8021, 0.8031, 0.8885], ["O", 0.0143, 0.4458, 0.4641], ["O", 0.9077, 0.3676, 0.6563], ["O", 0.1988, 0.7162, 0.5428], ["Mg", 0.5142, 0.4581, 0.6829], ["Mg", 0.6072, 0.8622, 0.5924], ["O", 0.1153, 0.1435, 0.978], ["Mg", 0.4294, 0.5084, 0.7823], ["Mg", 0.9265, 0.314, 0.4903], ["O", 0.1349, 0.3851, 0.6154], ["O", 0.0548, 0.7769, 0.8825], ["O", 0.2873, 0.7988, 0.7268], ["Mg", 0.4926, 0.1139, 0.7722], ["O", 0.6139, 0.1234, 0.9919], ["O", 0.2572, 0.9908, 0.9467], ["O", 0.29, 0.4912, 0.4982], ["O", 0.9085, 0.6418, 0.625], ["O", 0.3482, 0.7684, 0.896], ["Al", 0.2903, 0.6498, 0.5067], ["Al", 0.5371, 0.7254, 0.6662], ["O", 0.8896, 0.5528, 0.7194], ["O", 0.6073, 0.5881, 0.8789], ["O", 0.6174, 0.4559, 0.6278], ["O", 0.5371, 0.7824, 0.8386], ["O", 0.1493, 0.0581, 0.8526], ["Mg", 0.3471, 0.0189, 0.5555], ["Al", 0.2522, 0.4463, 0.9074], ["Mg", 0.6736, 0.6665, 0.8228], ["O", 0.4471, 0.8268, 0.9731], ["Mg", 0.6298, 0.3752, 0.7589], ["Al", 0.6096, 0.1961, 0.8397], ["Al", 0.451, 0.4821, 0.5079], ["O", 0.3334, 0.5551, 0.6058], ["O", 0.7533, 0.9874, 0.9553], ["Mg", 0.8869, 0.9187, 0.9247], ["O", 0.7072, 0.1834, 0.883], ["Mg", 0.1301, 0.1121, 0.4928], ["O", 0.7425, 0.0176, 0.53], ["O", 0.9074, 0.1585, 0.8216], ["O", 0.2954, 0.4208, 0.8155], ["O", 0.5264, 0.2032, 0.6178], ["O", 0.9871, 0.865, 0.6502], ["Al", 0.4592, 0.243, 0.5703], ["Mg", 0.2186, 0.7762, 0.8528], ["O", 0.9075, 0.5771, 0.9171], ["O", 0.1332, 0.7077, 0.8036], ["Al", 0.2486, 0.044, 0.8104], ["O", 0.5098, 0.8993, 0.5445], ["Mg", 0.6663, 0.2797, 0.643], ["O", 0.6753, 0.6603, 0.681], ["O", 0.8974, 0.3557, 0.8825], ["O", 0.2662, 0.5537, 0.7503], ["Mg", 0.1224, 0.9881, 0.6357], ["Al", 0.9174, 0.7756, 0.8523], ["O", 0.5147, 0.2804, 0.9471], ["Mg", 0.9801, 0.6241, 0.774], ["O", 0.5141, 0.7253, 0.6123], ["O", 0.9079, 0.2983, 0.7463], ["Mg", 0.9912, 0.7061, 0.6839], ["O", 0.9891, 0.0322, 0.4689], ["O", 0.8691, 0.6446, 0.8244], ["O", 0.2105, 0.2251, 0.4562], ["O", 0.6555, 0.2252, 0.7877], ["O", 0.4868, 0.3923, 0.5502], ["O", 0.134, 0.6265, 0.4334], ["O", 0.7026, 0.7832, 0.7622], ["O", 0.9347, 0.904, 0.819], ["Mg", 0.07, 0.336, 0.7688], ["O", 0.3447, 0.17, 0.8073], ["Mg", 0.5019, 0.5372, 0.5901], ["Al", 0.8786, 0.423, 0.9314], ["Al", 0.9433, 0.2056, 0.6455], ["O", 0.1172, 0.6281, 0.9803], ["O", 0.8668, 0.8674, 0.4402], ["Al", 0.345, 0.2955, 0.7213], ["O", 0.3785, 0.3637, 0.4252], ["O", 0.4635, 0.3876, 0.74], ["O", 0.3593, 0.6454, 0.8205], ["O", 0.333, 0.913, 0.8263], ["O", 0.6232, 0.6468, 0.9818], ["Al", 0.9947, 0.0358, 0.842], ["Mg", 0.1365, 0.2436, 0.5788], ["O", 0.1583, 0.011, 0.7673], ["O", 0.6272, 0.1302, 0.4311], ["O", 0.5489, 0.8784, 0.6836], ["O", 0.0596, 0.4809, 0.8016], ["Mg", 0.3692, 0.174, 0.6477], ["O", 0.4848, 0.9824, 0.904], ["Mg", 0.6118, 0.0968, 0.9268], ["O", 0.6182, 0.544, 0.7798], ["O", 0.7666, 0.9996, 0.7309], ["Al", 0.8567, 0.3957, 0.7085], ["O", 0.503, 0.3066, 0.8553], ["O", 0.3221, 0.7456, 0.4633], ["Mg", 0.8747, 0.9237, 0.5032], ["O", 0.5341, 0.4999, 0.4626], ["O", 0.0672, 0.2629, 0.5228], ["Mg", 0.5384, 0.4184, 0.903], ["O", 0.4286, 0.6222, 0.6872], ["O", 0.2011, 0.9822, 0.5222], ["Mg", 0.8529, 0.9941, 0.6742], ["Al", 0.3799, 0.8881, 0.9301], ["Al", 0.212, 0.558, 0.802], ["O", 0.2538, 0.0452, 0.6709], ["O", 0.3487, 0.3599, 0.6684], ["Mg", 0.1392, 0.8349, 0.7599], ["Al", 0.1418, 0.8637, 0.552], ["Al", 0.8628, 0.2017, 0.8731], ["O", 0.3904, 0.5166, 0.8954], ["O", 0.9771, 0.7887, 0.9578], ["Al", 0.6286, 0.8997, 0.7324], ["O", 0.7335, 0.4618, 0.9531], ["Mg", 0.3287, 0.7276, 0.5915], ["O", 0.5606, 0.0502, 0.8279], ["O", 0.9556, 0.3243, 0.964], ["O", 0.4866, 0.1368, 0.5311], ["Mg", 0.8296, 0.0522, 0.5845], ["O", 0.423, 0.1521, 0.7155], ["O", 0.9749, 0.8577, 0.5578], ["Al", 0.2552, 0.4645, 0.6395], ["O", 0.7852, 0.2836, 0.4617], ["O", 0.6822, 0.7436, 0.4678], ["O", 0.9506, 0.0753, 0.8952], ["Al", 0.3442, 0.2947, 0.8425], ["O", 0.4473, 0.64, 0.5276], ["Al", 0.4488, 0.6535, 0.8697], ["Mg", 0.1635, 0.1344, 0.9083], ["Al", 0.9108, 0.8017, 0.6069], ["Mg", 0.0186, 0.4985, 0.6349], ["Mg", 0.5155, 0.7792, 0.4911], ["Mg", 0.3808, 0.9601, 0.7061], ["Mg", 0.412, 0.7961, 0.786], ["Al", 0.0474, 0.6624, 0.9221], ["O", 0.0115, 0.1289, 0.6021], ["Mg", 0.7196, 0.6237, 0.7363], ["O", 0.1607, 0.5875, 0.6704], ["O", 0.9833, 0.7778, 0.738], ["O", 0.9942, 0.1073, 0.6847], ["O", 0.4911, 0.9379, 0.7571], ["Al", 0.4867, 0.9305, 0.8517], ["O", 0.2551, 0.435, 0.9615], ["Mg", 0.8142, 0.1609, 0.7677]]}, "definitions": "The barrier for holes is the channel's valence edge less the insulator's, and that for electrons is the insulator's conduction edge less the channel's. By our own rule, the glass's valence edge passes over one filled level for every 20 anions, which in oxides usually puts it 0.2 to 0.7 eV under the highest, and with nitrogen can put it further. Its conduction edge passes over up to as many empty levels that are spread over fewer than ten atoms.", "run_times": ["r²SCAN and HSE06 on the channel's crystal in our DFT code (8 atoms): 26 s on 16 vCPUs (Intel Xeon).", "melt, quench and vibrations of the glass with PET-MAD, 6 runs (132 atoms): 1,480 to 3,333 s each on 4 vCPUs (AMD EPYC, Intel Xeon).", "r²SCAN relaxation of the glass in our DFT code, 6 runs (132 atoms): 103 to 296 s each on 16 vCPUs (AMD EPYC).", "levels of the glass in our DFT code, once with HSE06 and twice with dielectric-dependent PBE0, 6 runs (132 atoms): 271 to 443 s each on 16 vCPUs (AMD EPYC).", "melt and quench of the insulator on the channel with PET-MAD, 10 runs (247 atoms): 664 to 3,543 s each on 16 vCPUs (AMD EPYC, Intel Xeon).", "r²SCAN relaxation of the stack in our DFT code, 10 runs (247 atoms): 98 to 469 s each on 16 vCPUs (AMD EPYC, Intel Xeon)."]}